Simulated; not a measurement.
{"formula": "Ag4Au5Al", "space_group": "P4/mmm", "property": "relaxed structure and formation energy", "method": {"name": "r²SCAN", "program": "dft", "known_error": "On alloys and other crystals with few anions or none in our tests, it missed measured formation enthalpies by 0.05 eV per atom and volumes by 1.5% on average. Its competing phases and elements may have used any of our builds. Put on one zero, their energies agreed within 0.13 meV per atom in nine of ten, but about one magnetic run in fifty ended in another state."}, "notes": ["A learned potential took the relaxation's first steps, and DFT finished it. No distortion of lower symmetry was looked for, except any that an order of spins or orbitals brings, so the crystal may be unstable against one.", "The values with spin–orbit coupling rest on a further run, with no atom moved. All the others leave it out.", "The hull is built from a list of measured and predicted phases of these elements, in the same method. Most of those were relaxed by a learned potential and then loosely by DFT, which in a few left the potential's cell as it was.", "In our tests the cohesive energies of 22 transition metals missed by 0.4 eV per atom on average, and a compound carries its elements' errors in proportion.", "The states at the Fermi level are averaged over about 0.1 eV.", "A label such as Ag1 counts that element's sites, in the structure's order.", "The formation energy is relative to fcc Ag, fcc Au and fcc Al.", "Our list of phases has no other structure of this formula, so none was compared."], "values": {"formation_energy_eV_per_atom": -0.137, "energy_above_hull_meV_per_atom": 14, "cohesive_energy_eV_per_atom": 3.36, "band_gap_eV": 0.0, "states_at_fermi_level_per_eV_per_atom": 0.24, "unenhanced_sommerfeld_coefficient_mJ_per_K2_per_mol_of_atoms": 0.57, "density_g_per_cm3": 14.0, "volume_Å3_per_atom": 17.12, "magnetic_order": "none", "formation_energy_with_spin_orbit_eV_per_atom": -0.138, "band_gap_with_spin_orbit_eV": 0.0, "states_at_fermi_level_with_spin_orbit_per_eV_per_atom": 0.25, "dimensions_of_bonding": 3, "is_polar": false, "nearest_neighbours_Å": {"Au–Al": 2.68, "Ag–Au": 2.89}, "neighbours": {"Ag1": "8 Au at 2.89 Å and 4 Ag at 2.97 Å [cuboctahedron]", "Ag2": "8 Au (4 at 2.89 and 4 at 2.95 Å) and 4 Ag at 2.97 Å [cuboctahedron]", "Au1": "8 Ag at 2.89 Å and 4 Au at 2.97 Å [cuboctahedron]", "Au2": "8 Ag at 2.89 Å and 4 Au at 2.97 Å [cuboctahedron]", "Au3": "4 Al at 2.68 Å, 4 Ag at 2.95 Å and 4 Au at 2.97 Å", "Al": "8 Au at 2.68 Å and 4 Al at 2.97 Å [distorted cuboctahedron]"}, "shortest_distances_of_other_pairs_Å": {"Ag–Al": 3.75}, "lowest_mixture_of_other_formulas": [{"formula": "Ag4Au3", "space_group": "Immm", "share_of_atoms": 0.525, "formation_energy_eV_per_atom": -0.074, "structure_is_from": "Alexandria"}, {"formula": "Au7Al4", "space_group": "P2_1/m", "share_of_atoms": 0.275, "formation_energy_eV_per_atom": -0.349, "structure_is_from": "our own calculations"}, {"formula": "AgAu", "space_group": "P4/mmm", "share_of_atoms": 0.2, "formation_energy_eV_per_atom": -0.079, "structure_is_by_analogy": true}], "energy_above_that_mixture_meV_per_atom": 14}, "structure": {"cell": {"a": 2.967, "c": 19.447}, "sites": [["Ag", "2g", 0, 0, 0.1025], ["Ag", "2g", 0, 0, 0.3072], ["Au", "1c", 0.5, 0.5, 0], ["Au", "2h", 0.5, 0.5, 0.205], ["Au", "2h", 0.5, 0.5, 0.4141], ["Al", "1b", 0, 0, 0.5]], "relaxed_in": "r²SCAN", "before_relaxation": {"source": "a calculated one from the Alexandria database", "space_group": "P4/mmm", "cell": {"a": 3.073, "c": 18.723}, "sites": [["Ag", "2g", 0, 0, 0.1021], ["Ag", "2g", 0, 0, 0.3068], ["Au", "1c", 0.5, 0.5, 0], ["Au", "2h", 0.5, 0.5, 0.2047], ["Au", "2h", 0.5, 0.5, 0.4145], ["Al", "1b", 0, 0, 0.5]]}}, "notes_on_the_results": {"notes": ["No lower state came from starting with parallel spins."]}, "run_times": {"relaxation_and_ground_state": ["The learned potential PET-MAD, first guess at the structure, which DFT may not use (10 atoms): 8 s on 4 vCPUs (AMD EPYC).", "r²SCAN single point, 5 runs (10 atoms): from 9 s (196 k-points, light settings) to 22 s (576 k-points) on 4 vCPUs (AMD EPYC), summing to 77 s.", "r²SCAN relaxation, 2 runs (10 atoms, 6 steps): 12 s (242 k-points) and 20 s (576 k-points) on 16 vCPUs (AMD EPYC).", "r²SCAN single point with band energies (10 atoms, 256 k-points, bands at 155 k-points): 10 s on 16 vCPUs (AMD EPYC).", "r²SCAN single point with density of states (10 atoms, 98 k-points, 784-point k-mesh for the density of states): 20 s on 4 vCPUs (AMD EPYC).", "r²SCAN+SOC single point with density of states (10 atoms, 98 k-points, 784-point k-mesh for the density of states): 25 s on 16 vCPUs (AMD EPYC).", "Together these used 25 vCPU-minutes."]}}